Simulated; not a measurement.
{"formula": "NdHoH2Cl4", "space_group": "P-6m2", "property": "band gap", "method": {"name": "HSE06, without phonons or spin–orbit coupling", "program": "our DFT code"}, "notes": ["Real 4f levels can lie within the gap, and absorb light below it.", "The remaining notes are on the crystal's structure and ground state.", "Nd and Ho are calculated as trivalent, with their 4f electrons held in the core, so those moments and levels are left out. Their PAW files are pslibrary's, regenerated with an added f projector that was set by agreement with VASP."], "structure": {"cell": {"a": 3.8, "c": 12.938}, "sites": [["Nd", "1a", 0, 0, 0], ["Ho", "1b", 0, 0, 0.5], ["H", "1c", "1/3", "2/3", 0], ["H", "1f", "2/3", "1/3", 0.5], ["Cl", "2h", "1/3", "2/3", 0.3679], ["Cl", "2i", "2/3", "1/3", 0.1408]], "relaxed_in": "r²SCAN+rVV10", "starting_structure": "a calculated one from the Open Quantum Materials Database"}, "values": {"band_gap_eV": 5.1, "gap_type": "direct", "valence_top_at": "Γ", "conduction_bottom_at": "Γ", "least_direct_gap_eV": 5.1}, "ground_state": {"method": "r²SCAN+rVV10", "program": "our DFT code", "energy_above_hull_meV_per_atom": 14, "band_gap_eV": 4.46, "magnetic_order_without_4f_moments": "none"}, "notes_on_the_results": {"notes": ["The conduction bands are as low at A, to within 0.01 eV."], "on_the_method": {"known_error": "In our tests on ten ionic halides to which it gave 4 to 6 eV, HSE06 was 1.1 to 2.6 eV narrower than the measured band gap."}}, "run_times": {"this_property": ["Our DFT code, HSE06 single point with band energies (8 atoms, 50 k-points, bands at 1 k-point): 22 s on 16 vCPUs (Intel Xeon)."]}}